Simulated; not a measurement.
{"formula": "Mg2SbN3", "space_group": "Cmc2_1", "property": "point defect", "of": {"defect": "O on N's site", "site": ["N", "8b", 0.1606, 0.1745, 0.3893]}, "method": {"name": "r²SCAN supercell at one k-point, searched from several starting structures in PBEsol, relaxed in VASP, given its energies by single points in our DFT code, corrected for its size, and set against HSE06's band edges", "program": "VASP 6.6.1 for the supercells' structures, with our DFT code for their energies, our DFT code for the band edges and the permittivity, and pydefect 0.10.1 for the correction", "known_error": "Twenty donors' levels were 0.15 eV from measured ones on average, but the seven deeper than 0.1 eV were 0.4 off and the worst 1.4; formation energies were 0.5 eV off for Schottky and Frenkel pairs, nearly all in halides, and a like calculation of neutral oxygen vacancies was 0.8 eV off. All those tests but the oxygen vacancies' had VASP's energies for the supercells, and not our DFT code's. The cells weren't relaxed again in our DFT code, which would usually change the energies only slightly."}, "notes": ["Charges from +1 to −1 were calculated, in a supercell of 72 atoms whose images lie 10.3 Å apart. There, at one mean-value k-point, away from Γ, VASP relaxed twelve defect structures with PBEsol, and then, with r²SCAN, the best at each charge that the defect held. A relaxation stops, often at its first step in the second functional, once it is predicted to gain under 4 meV more in the first or 8 meV in the second, and that gain is counted. One that runs out of steps may have up to 50 meV left. The size correction (after Kumagai and Oba) uses a static permittivity of 8.1 to 10.4 by axis. Of two sites it is on the one that is lowest at a charge of +1, by 0.79 eV in PBEsol. Its other charges were started only there, and on another site its levels may differ.", "The remaining notes are on the crystal's structure and ground state.", "The gap in r²SCAN is typically 20 to 30% too narrow, by our tests."], "caution": "Some of these results are doubtful; see the notes after them.", "values": {"host_band_gap_eV": 2.7, "stable_charges": [1, 0], "further_charges_may_be_stable": true, "transition_levels": [{"charges": "+1/0", "above_valence_band_eV": null, "below_conduction_band_eV": null}], "formation_energy_with_fermi_level_at_valence_band_top_eV": {"+1": -0.55, "0": null, "-1": 4.84}, "formation_energy_with_fermi_level_in_mid_gap_eV": 0.8, "growth_for_these_energies": {"chemical_potentials_from_elements_at_0_K_eV": {"O": -4.45, "N": -0.07}, "in_equilibrium_with": ["elemental Sb", "solid Mg₃N₂ from the Materials Project", "solid MgO from the Materials Project"]}, "unpaired_electrons": {"+1": 0, "0": 1}}, "structure": {"cell": {"a": 10.257, "b": 5.897, "c": 5.357}, "sites": [["Mg", "8b", 0.1703, 0.1622, 0], ["Sb", "4a", 0, 0.3244, 0.4942], ["N", "4a", 0, 0.347, 0.8752], ["N", "8b", 0.1606, 0.1745, 0.3893]], "relaxed_in": "r²SCAN", "starting_structure": "a calculated one from the Materials Project"}, "ground_state": {"method": "r²SCAN", "program": "our DFT code", "energy_above_hull_meV_per_atom": 0, "magnetic_order": "none"}, "notes_on_the_results": {"notes": ["Aligned by the mean electrostatic potential, HSE06's valence-band top lies 0.56 eV below r²SCAN's, and its conduction-band bottom 0.16 eV above r²SCAN's, whose gap is 1.99 eV with the supercell's settings. These values leave out spin–orbit coupling, which hardly changes the ground state's gap. Unless it is said below, a deep level stays put while those edges move, so its depth changes by that edge's shift.", "The formation energies and levels are from single points in our DFT code with r²SCAN, at the same k-point, on the structures that VASP relaxed: the perfect cell's and the defect's at charges of +1, 0 and −1, and also as the trapped electron distorts it. The elements' energies are our DFT code's too, as the chemical potentials are. The structures, the spins, the orbitals that decide which states count and the relaxation that follows a capture are VASP's. So are r²SCAN's own gap and band edges above.", "It isn't known whether the defect can turn negative.", "At a charge of +1, it has 1 Sb at 2.01 Å and 3 Mg at 2.12 Å, where N had 1 Sb at 1.95 Å and 3 Mg at 2.08 Å. At a charge of 0 the defect has the localised electron. 27% of its orbital is on one Sb, with 21% on one O and 36% in all on three N nearby. The Sb's 3 bonds to N, of 1.93 to 2.02 Å, lengthen by between 0.04 and 0.09 Å, and its bond to O, of 2.01 Å, lengthens by 0.24 Å.", "At a charge of −1 it or the atoms near it can rearrange, but the best such structure that was found misses being stable by 0.36 eV where it comes nearest: it has 3 Mg at 1.92 Å, where N had 1 Sb at 1.95 Å and 3 Mg at 2.08 Å (of which 1 Sb is now 2.67 Å away), and lies 0.8 Å off the site.", "By these energies the crystal can't form from N₂ at 1000 K and 1 bar (−1.03 eV for N), so the growth that needs the least of that gas is taken, whether or not it is the best.", "The following capture's numbers are only for information, and aren't settled, since the energy of one of its two charges isn't. At a charge of 0 the defect can capture a hole from the valence-band top, which frees 2.33 eV. The atoms then move, by 2.1 amu^½ Å in mass-weighted distance, and give 0.98 eV to phonons, so the emission peaks at 1.35 eV. Of that relaxation, 0.16 eV is the correction for the cell's size, mostly for the ions' polarisation beyond it. The motion and its forces are only those within the cell. By the forces that set off that motion, the phonons' mean energy is 57 meV, and so the Huang–Rhys factor is 17. That makes the band 0.56 eV wide at half its height in the cold, and 0.62 eV at 300 K. The two states' parabolas cross 0.47 eV up, which is the classical barrier to capture without light. Any error in HSE06's gap passes into these energies.", "At a charge of 0 the electron is loosely trapped. In our tests such ones came out up to 1.1 eV deeper than in HSE06, so that charge's energy and levels aren't settled.", "These numbers aren't settled, and are only for information. With the Fermi level at the valence-band top, the formation energy came out at 1.78 eV at a charge of 0. A localised carrier's energy is from an orbital of the distorted cell without it, and moves with its band edge from r²SCAN to HSE06. Counted from the valence-band top, the runs put the level (+1/0) at 2.33 eV.", "With the Fermi level less than 0.55 eV above the valence-band top its energy is below zero, so it would form until it had pushed the Fermi level back.", "Only the nearest neighbours are listed, so longer bonds may be left out. HSE06 often makes so wide a gap too narrow, by a few tenths of an eV or, in the widest, by over 2 eV, so levels may lie further from one edge or both than is given, and one just inside the true gap may be missed. The edges' error also passes into the formation energies of charged states, and of those with a shallow or localised carrier.", "The remaining notes are on the crystal's structure and ground state.", "An estimate puts this formula's other structure higher. It rests on a stored DFT result in our DFT code's r²SCAN+rVV10, shifted by a fit to the scale of our DFT code's r²SCAN. Only the shift depends on a structure that a learned potential relaxed."]}, "run_times": {"this_property": ["Our DFT code, r²SCAN single point, 6 runs: from 8 s (12 atoms, 72 k-points) to 81 s (72 atoms, 1 k-point, spin-polarised) on 4 vCPUs, summing to 3.7 min.", "Our DFT code, HSE06 single point with band energies (12 atoms, 64 k-points, bands at 2 k-points): 38 s on 16 vCPUs (AMD EPYC).", "Our DFT code, r²SCAN single point with band energies, 2 runs (12 atoms, 150 k-points): 11 s (bands at 4 k-points) and 23 s (bands at 16 k-points) on 4 vCPUs.", "Our DFT code, r²SCAN DFPT Γ-point phonons, permittivity and Born charges with their ground state (12 atoms, 96 k-points, further k-points of its own for the field's response): 3.0 min on 4 vCPUs (Intel Xeon Platinum 8488C).", "pydefect, finite-size charge corrections, 15 runs: 2 to 3 s each on 4 vCPUs (AMD EPYC), summing to 31 s.", "Its runs, timed or not, include those on the perfect crystal, and any on an element, but not those behind its hull of competing phases."]}}